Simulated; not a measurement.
{"formula": "Fe2PtAu", "space_group": "P4/mmm", "property": "Bader charges", "method": {"name": "r²SCAN, with Bader's analysis of the density", "program": "our DFT code", "known_error": "In our tests on over 100 crystals, our DFT code's and VASP's mean charges of an element differed by 0.01 e in the median, and by about 0.3 e at most, in perchlorates, where our DFT code's match a calculation with all the electrons."}, "notes": ["A Bader charge is not an oxidation state: in a salt it's usually smaller, and in an alloy it also counts how the atoms share the space.", "Our own script averages the atoms' charges, and gives any maximum of the density on a bond between two like atoms of a non-metal or metalloid to those atoms.", "Electrons between the atoms, as in an electride, count as an atom's unless the density has a maximum there.", "The values leave out spin–orbit coupling.", "The remaining notes are on the crystal's structure and ground state.", "r²SCAN puts the magnetic metals Cr, Fe and Co too low in energy beside many of their compounds, so one that has been made can seem unstable, most of all where that element is among its competing phases.", "r²SCAN can give a metal moments that are too large, or that the real one lacks, and can choose the wrong order."], "structure": {"cell": {"a": 2.746, "c": 7.666}, "sites": [["Fe", "2g", 0, 0, 0.2399], ["Pt", "1c", 0.5, 0.5, 0], ["Au", "1d", 0.5, 0.5, 0.5]], "relaxed_in": "r²SCAN", "starting_structure": "a calculated one from the Alexandria database"}, "values": {"mean_charges_e": {"Fe": 0.71, "Pt": -0.8, "Au": -0.62}, "mean_basin_volumes_Å3": {"Fe": 10.7, "Pt": 17.9, "Au": 18.5}}, "ground_state": {"method": "r²SCAN", "program": "our DFT code", "energy_above_hull_meV_per_atom": 69, "magnetic_order": "ferromagnetic"}, "run_times": {"this_property": ["Our DFT code, r²SCAN single point with Bader charges (4 atoms, 3,468 k-points, spin-polarised): 1.7 min on 4 vCPUs (Intel Xeon)."]}}